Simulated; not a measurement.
{"series": "dissociative adsorption, as the cover of the other sites changes (reaction: Si₃H₈(g) → Si₃H₇* + H*; crystal: Si; face: (001)-2×1; at the two atoms of one dimer (bare Si and bare Si))", "what_changes": "the cover of the other sites", "about": "These values are gathered from the members' own records, and the series may have further members that aren't given here. A pair of members is compared in the methods that have both. The methods disagree on it if two put it in opposite orders, each by more than any stated margin, and it's otherwise too close to tell if one is within that margin. Signs are counted likewise. A percentage is null where the mean size is within the margin. Agreement between methods doesn't show that they're right.", "quantities": [{"quantity": "the barrier from the lowest earlier minimum on the surface to the saddle, in eV", "methods_and_checks": ["Plane-wave PAW DFT on slabs in VASP 6.6.1, with no zero-point terms. A learned potential proposed the structures, r²SCAN+rVV10 converged them, and any other method is a single point on those. This sort of step missed our check against measurements. Against 3 measured activation energies of hydrides' and HCl's sticking on Si(001) and Ge(001), with zero-point terms added and the lowest of our mechanisms for each, r²SCAN+rVV10 was off by 0.33 eV on average (98% of their mean size), and too low in each. On the same structures the error was 0.26 eV (77%) in HSE06-D3(BJ), 0.21 eV (62%) in rev-vdW-DF2, 0.19 eV (57%) in RPBE. An apparent activation energy of sticking is only a rough measure of the saddle's energy from the gas. These checks, and any counts of repeated searches, are from calculations in our DFT code, another code. On our DFT code's structures for 81 cases, VASP's barriers and energies differed from that code's by a mean 0.016 eV in r²SCAN+rVV10 (1.4% of their mean size), by 0.009 eV or less in HSE06-D3(BJ) and RPBE (under 1%), and by 0.031 eV in rev-vdW-DF2 (3%). In the 38 quickest of 64 cases that were repeated whole, r²SCAN+rVV10's values differed by a median 0.013 eV (1%). But three of those searches ended with another path or site, and had values up to fourfold, or 1.5 eV, apart. RPBE has no dispersion term, so can put a state that dispersion binds, as it does a large adsorbed molecule, far too high. The methods' agreement is therefore also counted without it. A value “on a cluster” is a hybrid's on the slab, corrected to the named method on a cluster that is cut from it, and so isn't independent of that hybrid's."], "members": [{"member": "Cl", "r²SCAN+rVV10": 0.25, "HSE06-D3(BJ)": 0.24, "rev-vdW-DF2": 0.29, "RPBE": 0.23, "ωB97M-V on a cluster": 0.36}, {"member": "H", "r²SCAN+rVV10": 0.09, "HSE06-D3(BJ)": 0.11, "rev-vdW-DF2": 0.12, "RPBE": 0.19, "ωB97M-V on a cluster": 0.19}], "agreement": {"margin": 0.03, "all methods but RPBE and ωB97M-V on a cluster": {"on_each_member's_sign": {"agree": 2, "disagree": 0}, "on_each_pair's_order": {"agree": 1, "disagree": 0}}, "all methods": {"on_each_member's_sign": {"agree": 2, "disagree": 0}, "on_each_pair's_order": {"agree": 1, "disagree": 0}}, "HSE06-D3(BJ) against r²SCAN+rVV10": {"on_each_member's_sign": {"agree": 2, "disagree": 0}, "on_each_pair's_order": {"agree": 1, "disagree": 0}, "mean_difference": 0.005, "mean_absolute_difference_as_percent_of_the_mean_size": 8.8, "mean_absolute_difference_in_changes_between_members_as_percent_of_their_mean_size": 18.8}, "rev-vdW-DF2 against r²SCAN+rVV10": {"on_each_member's_sign": {"agree": 2, "disagree": 0}, "on_each_pair's_order": {"agree": 1, "disagree": 0}, "mean_difference": 0.035, "mean_absolute_difference_as_percent_of_the_mean_size": 20.6, "mean_absolute_difference_in_changes_between_members_as_percent_of_their_mean_size": 6.2}, "RPBE against r²SCAN+rVV10": {"on_each_member's_sign": {"agree": 2, "disagree": 0}, "on_each_pair's_order": {"agree": 1, "disagree": 0}, "mean_difference": 0.04, "mean_absolute_difference_as_percent_of_the_mean_size": 35.3, "mean_absolute_difference_in_changes_between_members_as_percent_of_their_mean_size": 75.0}, "ωB97M-V on a cluster against r²SCAN+rVV10": {"on_each_member's_sign": {"agree": 2, "disagree": 0}, "on_each_pair's_order": {"agree": 1, "disagree": 0}, "mean_difference": 0.105, "mean_absolute_difference_as_percent_of_the_mean_size": 61.8, "mean_absolute_difference_in_changes_between_members_as_percent_of_their_mean_size": 6.2}}}, {"quantity": "the largest rise on the whole way from the reactants to the products, any desorption included, in eV", "methods_and_checks": ["Plane-wave PAW DFT on slabs in VASP 6.6.1, with no zero-point terms. A learned potential proposed the structures, r²SCAN+rVV10 converged them, and any other method is a single point on those. This sort of step missed our check against measurements. Against 3 measured activation energies of hydrides' and HCl's sticking on Si(001) and Ge(001), with zero-point terms added and the lowest of our mechanisms for each, r²SCAN+rVV10 was off by 0.33 eV on average (98% of their mean size), and too low in each. On the same structures the error was 0.26 eV (77%) in HSE06-D3(BJ), 0.21 eV (62%) in rev-vdW-DF2, 0.19 eV (57%) in RPBE. An apparent activation energy of sticking is only a rough measure of the saddle's energy from the gas. These checks, and any counts of repeated searches, are from calculations in our DFT code, another code. On our DFT code's structures for 81 cases, VASP's barriers and energies differed from that code's by a mean 0.016 eV in r²SCAN+rVV10 (1.4% of their mean size), by 0.009 eV or less in HSE06-D3(BJ) and RPBE (under 1%), and by 0.031 eV in rev-vdW-DF2 (3%). In the 38 quickest of 64 cases that were repeated whole, r²SCAN+rVV10's values differed by a median 0.013 eV (1%). But three of those searches ended with another path or site, and had values up to fourfold, or 1.5 eV, apart. RPBE has no dispersion term, so can put a state that dispersion binds, as it does a large adsorbed molecule, far too high. The methods' agreement is therefore also counted without it. A value “on a cluster” is a hybrid's on the slab, corrected to the named method on a cluster that is cut from it, and so isn't independent of that hybrid's."], "members": [{"member": "Cl", "r²SCAN+rVV10": 0.25, "HSE06-D3(BJ)": 0.24, "rev-vdW-DF2": 0.29, "RPBE": 0.41, "ωB97M-V on a cluster": 0.36}, {"member": "H", "r²SCAN+rVV10": 0.09, "HSE06-D3(BJ)": 0.11, "rev-vdW-DF2": 0.12, "RPBE": 0.39, "ωB97M-V on a cluster": 0.19}], "agreement": {"margin": 0.03, "all methods but RPBE and ωB97M-V on a cluster": {"on_each_member's_sign": {"agree": 2, "disagree": 0}, "on_each_pair's_order": {"agree": 1, "disagree": 0}}, "all methods": {"on_each_member's_sign": {"agree": 2, "disagree": 0}, "on_each_pair's_order": {"agree": 0, "disagree": 0, "too_close_to_tell": 1}}, "HSE06-D3(BJ) against r²SCAN+rVV10": {"on_each_member's_sign": {"agree": 2, "disagree": 0}, "on_each_pair's_order": {"agree": 1, "disagree": 0}, "mean_difference": 0.005, "mean_absolute_difference_as_percent_of_the_mean_size": 8.8, "mean_absolute_difference_in_changes_between_members_as_percent_of_their_mean_size": 18.8}, "rev-vdW-DF2 against r²SCAN+rVV10": {"on_each_member's_sign": {"agree": 2, "disagree": 0}, "on_each_pair's_order": {"agree": 1, "disagree": 0}, "mean_difference": 0.035, "mean_absolute_difference_as_percent_of_the_mean_size": 20.6, "mean_absolute_difference_in_changes_between_members_as_percent_of_their_mean_size": 6.2}, "RPBE against r²SCAN+rVV10": {"on_each_member's_sign": {"agree": 2, "disagree": 0}, "on_each_pair's_order": {"agree": 0, "disagree": 0, "too_close_to_tell": 1}, "mean_difference": 0.23, "mean_absolute_difference_as_percent_of_the_mean_size": 135.3, "mean_absolute_difference_in_changes_between_members_as_percent_of_their_mean_size": 87.5}, "ωB97M-V on a cluster against r²SCAN+rVV10": {"on_each_member's_sign": {"agree": 2, "disagree": 0}, "on_each_pair's_order": {"agree": 1, "disagree": 0}, "mean_difference": 0.105, "mean_absolute_difference_as_percent_of_the_mean_size": 61.8, "mean_absolute_difference_in_changes_between_members_as_percent_of_their_mean_size": 6.2}}}, {"quantity": "the saddle's energy from the gas, in eV", "methods_and_checks": ["Plane-wave PAW DFT on slabs in VASP 6.6.1, with no zero-point terms. A learned potential proposed the structures, r²SCAN+rVV10 converged them, and any other method is a single point on those. This sort of step missed our check against measurements. Against 3 measured activation energies of hydrides' and HCl's sticking on Si(001) and Ge(001), with zero-point terms added and the lowest of our mechanisms for each, r²SCAN+rVV10 was off by 0.33 eV on average (98% of their mean size), and too low in each. On the same structures the error was 0.26 eV (77%) in HSE06-D3(BJ), 0.21 eV (62%) in rev-vdW-DF2, 0.19 eV (57%) in RPBE. An apparent activation energy of sticking is only a rough measure of the saddle's energy from the gas. These checks, and any counts of repeated searches, are from calculations in our DFT code, another code. On our DFT code's structures for 81 cases, VASP's barriers and energies differed from that code's by a mean 0.016 eV in r²SCAN+rVV10 (1.4% of their mean size), by 0.009 eV or less in HSE06-D3(BJ) and RPBE (under 1%), and by 0.031 eV in rev-vdW-DF2 (3%). In the 38 quickest of 64 cases that were repeated whole, r²SCAN+rVV10's values differed by a median 0.013 eV (1%). But three of those searches ended with another path or site, and had values up to fourfold, or 1.5 eV, apart. RPBE has no dispersion term, so can put a state that dispersion binds, as it does a large adsorbed molecule, far too high. The methods' agreement is therefore also counted without it. A value “on a cluster” is a hybrid's on the slab, corrected to the named method on a cluster that is cut from it, and so isn't independent of that hybrid's."], "members": [{"member": "Cl", "r²SCAN+rVV10": -0.48, "HSE06-D3(BJ)": -0.66, "rev-vdW-DF2": -0.46, "RPBE": 0.41, "ωB97M-V on a cluster": -0.47}, {"member": "H", "r²SCAN+rVV10": -0.53, "HSE06-D3(BJ)": -0.78, "rev-vdW-DF2": -0.52, "RPBE": 0.39, "ωB97M-V on a cluster": -0.57}], "agreement": {"margin": 0.03, "all methods but RPBE and ωB97M-V on a cluster": {"on_each_member's_sign": {"agree": 2, "disagree": 0}, "on_each_pair's_order": {"agree": 1, "disagree": 0}}, "all methods": {"on_each_member's_sign": {"agree": 0, "disagree": 2}, "on_each_pair's_order": {"agree": 0, "disagree": 0, "too_close_to_tell": 1}}, "HSE06-D3(BJ) against r²SCAN+rVV10": {"on_each_member's_sign": {"agree": 2, "disagree": 0}, "on_each_pair's_order": {"agree": 1, "disagree": 0}, "mean_difference": -0.215, "mean_absolute_difference_as_percent_of_the_mean_size": 42.6, "mean_absolute_difference_in_changes_between_members_as_percent_of_their_mean_size": 140.0}, "rev-vdW-DF2 against r²SCAN+rVV10": {"on_each_member's_sign": {"agree": 2, "disagree": 0}, "on_each_pair's_order": {"agree": 1, "disagree": 0}, "mean_difference": 0.015, "mean_absolute_difference_as_percent_of_the_mean_size": 3.0, "mean_absolute_difference_in_changes_between_members_as_percent_of_their_mean_size": 20.0}, "RPBE against r²SCAN+rVV10": {"on_each_member's_sign": {"agree": 0, "disagree": 2}, "on_each_pair's_order": {"agree": 0, "disagree": 0, "too_close_to_tell": 1}, "mean_difference": 0.905, "mean_absolute_difference_as_percent_of_the_mean_size": 179.2, "mean_absolute_difference_in_changes_between_members_as_percent_of_their_mean_size": 60.0}, "ωB97M-V on a cluster against r²SCAN+rVV10": {"on_each_member's_sign": {"agree": 2, "disagree": 0}, "on_each_pair's_order": {"agree": 1, "disagree": 0}, "mean_difference": -0.015, "mean_absolute_difference_as_percent_of_the_mean_size": 5.0, "mean_absolute_difference_in_changes_between_members_as_percent_of_their_mean_size": 100.0}}}, {"quantity": "the adsorption energy, in eV", "methods_and_checks": ["Plane-wave PAW DFT on slabs in VASP 6.6.1, with no zero-point terms. A learned potential proposed the structures, r²SCAN+rVV10 converged them, and any other method is a single point on those. This sort of step missed our check against measurements. Against 3 measured activation energies of hydrides' and HCl's sticking on Si(001) and Ge(001), with zero-point terms added and the lowest of our mechanisms for each, r²SCAN+rVV10 was off by 0.33 eV on average (98% of their mean size), and too low in each. On the same structures the error was 0.26 eV (77%) in HSE06-D3(BJ), 0.21 eV (62%) in rev-vdW-DF2, 0.19 eV (57%) in RPBE. An apparent activation energy of sticking is only a rough measure of the saddle's energy from the gas. These checks, and any counts of repeated searches, are from calculations in our DFT code, another code. On our DFT code's structures for 81 cases, VASP's barriers and energies differed from that code's by a mean 0.016 eV in r²SCAN+rVV10 (1.4% of their mean size), by 0.009 eV or less in HSE06-D3(BJ) and RPBE (under 1%), and by 0.031 eV in rev-vdW-DF2 (3%). In the 38 quickest of 64 cases that were repeated whole, r²SCAN+rVV10's values differed by a median 0.013 eV (1%). But three of those searches ended with another path or site, and had values up to fourfold, or 1.5 eV, apart. RPBE has no dispersion term, so can put a state that dispersion binds, as it does a large adsorbed molecule, far too high. The methods' agreement is therefore also counted without it. A value “on a cluster” is a hybrid's on the slab, corrected to the named method on a cluster that is cut from it, and so isn't independent of that hybrid's."], "members": [{"member": "Cl", "r²SCAN+rVV10": -0.73, "HSE06-D3(BJ)": -0.9, "rev-vdW-DF2": -0.75, "RPBE": 0.18, "ωB97M-V on a cluster": -0.83}, {"member": "H", "r²SCAN+rVV10": -0.62, "HSE06-D3(BJ)": -0.89, "rev-vdW-DF2": -0.64, "RPBE": 0.19, "ωB97M-V on a cluster": -0.76}], "agreement": {"margin": 0.03, "all methods but RPBE and ωB97M-V on a cluster": {"on_each_member's_sign": {"agree": 2, "disagree": 0}, "on_each_pair's_order": {"agree": 0, "disagree": 0, "too_close_to_tell": 1}}, "all methods": {"on_each_member's_sign": {"agree": 0, "disagree": 2}, "on_each_pair's_order": {"agree": 0, "disagree": 0, "too_close_to_tell": 1}}, "HSE06-D3(BJ) against r²SCAN+rVV10": {"on_each_member's_sign": {"agree": 2, "disagree": 0}, "on_each_pair's_order": {"agree": 0, "disagree": 0, "too_close_to_tell": 1}, "mean_difference": -0.22, "mean_absolute_difference_as_percent_of_the_mean_size": 32.6, "mean_absolute_difference_in_changes_between_members_as_percent_of_their_mean_size": 90.9}, "rev-vdW-DF2 against r²SCAN+rVV10": {"on_each_member's_sign": {"agree": 2, "disagree": 0}, "on_each_pair's_order": {"agree": 1, "disagree": 0}, "mean_difference": -0.02, "mean_absolute_difference_as_percent_of_the_mean_size": 3.0, "mean_absolute_difference_in_changes_between_members_as_percent_of_their_mean_size": 0.0}, "RPBE against r²SCAN+rVV10": {"on_each_member's_sign": {"agree": 0, "disagree": 2}, "on_each_pair's_order": {"agree": 0, "disagree": 0, "too_close_to_tell": 1}, "mean_difference": 0.86, "mean_absolute_difference_as_percent_of_the_mean_size": 127.4, "mean_absolute_difference_in_changes_between_members_as_percent_of_their_mean_size": 90.9}, "ωB97M-V on a cluster against r²SCAN+rVV10": {"on_each_member's_sign": {"agree": 2, "disagree": 0}, "on_each_pair's_order": {"agree": 1, "disagree": 0}, "mean_difference": -0.12, "mean_absolute_difference_as_percent_of_the_mean_size": 17.8, "mean_absolute_difference_in_changes_between_members_as_percent_of_their_mean_size": 36.4}}}, {"quantity": "the reaction energy, in eV", "methods_and_checks": ["Plane-wave PAW DFT on slabs in VASP 6.6.1, with no zero-point terms. A learned potential proposed the structures, r²SCAN+rVV10 converged them, and any other method is a single point on those. This sort of step missed our check against measurements. Against 3 measured activation energies of hydrides' and HCl's sticking on Si(001) and Ge(001), with zero-point terms added and the lowest of our mechanisms for each, r²SCAN+rVV10 was off by 0.33 eV on average (98% of their mean size), and too low in each. On the same structures the error was 0.26 eV (77%) in HSE06-D3(BJ), 0.21 eV (62%) in rev-vdW-DF2, 0.19 eV (57%) in RPBE. An apparent activation energy of sticking is only a rough measure of the saddle's energy from the gas. These checks, and any counts of repeated searches, are from calculations in our DFT code, another code. On our DFT code's structures for 81 cases, VASP's barriers and energies differed from that code's by a mean 0.016 eV in r²SCAN+rVV10 (1.4% of their mean size), by 0.009 eV or less in HSE06-D3(BJ) and RPBE (under 1%), and by 0.031 eV in rev-vdW-DF2 (3%). In the 38 quickest of 64 cases that were repeated whole, r²SCAN+rVV10's values differed by a median 0.013 eV (1%). But three of those searches ended with another path or site, and had values up to fourfold, or 1.5 eV, apart. RPBE has no dispersion term, so can put a state that dispersion binds, as it does a large adsorbed molecule, far too high. The methods' agreement is therefore also counted without it. A value “on a cluster” is a hybrid's on the slab, corrected to the named method on a cluster that is cut from it, and so isn't independent of that hybrid's."], "members": [{"member": "Cl", "r²SCAN+rVV10": -2.67, "HSE06-D3(BJ)": -2.82, "rev-vdW-DF2": -2.48, "RPBE": -1.62}, {"member": "H", "r²SCAN+rVV10": -2.66, "HSE06-D3(BJ)": -2.87, "rev-vdW-DF2": -2.48, "RPBE": -1.54, "ωB97M-V on a cluster": -2.78}], "agreement": {"margin": 0.03, "all methods but RPBE and ωB97M-V on a cluster": {"on_each_member's_sign": {"agree": 2, "disagree": 0}, "on_each_pair's_order": {"agree": 0, "disagree": 0, "too_close_to_tell": 1}}, "all methods": {"on_each_member's_sign": {"agree": 2, "disagree": 0}, "on_each_pair's_order": {"agree": 0, "disagree": 1}}, "HSE06-D3(BJ) against r²SCAN+rVV10": {"on_each_member's_sign": {"agree": 2, "disagree": 0}, "on_each_pair's_order": {"agree": 0, "disagree": 0, "too_close_to_tell": 1}, "mean_difference": -0.18, "mean_absolute_difference_as_percent_of_the_mean_size": 6.8, "mean_absolute_difference_in_changes_between_members_as_percent_of_their_mean_size": null}, "rev-vdW-DF2 against r²SCAN+rVV10": {"on_each_member's_sign": {"agree": 2, "disagree": 0}, "on_each_pair's_order": {"agree": 0, "disagree": 0, "too_close_to_tell": 1}, "mean_difference": 0.185, "mean_absolute_difference_as_percent_of_the_mean_size": 6.9, "mean_absolute_difference_in_changes_between_members_as_percent_of_their_mean_size": null}, "RPBE against r²SCAN+rVV10": {"on_each_member's_sign": {"agree": 2, "disagree": 0}, "on_each_pair's_order": {"agree": 0, "disagree": 0, "too_close_to_tell": 1}, "mean_difference": 1.08, "mean_absolute_difference_as_percent_of_the_mean_size": 40.7, "mean_absolute_difference_in_changes_between_members_as_percent_of_their_mean_size": null}}}]}